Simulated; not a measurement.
{"material": "amorphous SiO₂/largely crystalline HfO₂ with an oxide layer of 50% Tc and 50% Yb", "family": "dipole layers between amorphous silica and largely crystalline hafnia", "design": {"dopant": "Tc", "codopant": "Yb", "share": 50}, "added_cations_1e14_per_cm2": {"Tc": 3.63, "Yb": 3.63}, "method": "Learned potentials made this structure. NEP89 quenched the two films, and PET-MAD relaxed them, and then, with every mass set to 25 u, melted the middle of the stack at 5000 K, held it at 3200 K for 4.5 ps, cooled it to 1400 K in 9 ps and then to 100 K, and relaxed it. r²SCAN in VASP at 420 eV (PAW, Γ point, dipole correction) then relaxed it for up to 12 steps, towards 0.12 eV/Å. Atoms tagged 0 stayed where the potentials put them, and those tagged 2 moved as one body. A threshold shift is the vacuum step of a blank, which is the same stack with a layer of HfO₂, less this stack's. The learned potential is poor for open 4f shells, so it melted Lu in place of Yb, and only the DFT relaxation tells the two apart. There Yb is trivalent, with its 4f electrons held in the core, so their levels are left out of the gap. In trials with Tc alone, no chain of bonds joined the silica to the hafnia in 8 of 11 cells. The shift of such a cell is that of two separate faces with the oxide between them, and not of a bonded gate stack. Our DFT code has no PAW file of Eu, Gd or Yb with 4f in the core, so VASP calculated these cells. The undoped ones are our DFT code's.", "check_against_measurements": "This method missed its check: for six elements, differences between mean shifts were 0.32 V off, where 0.25 was allowed and predicting no change gives 0.44. That supports a large change's direction, and not its size. The other quantities are unchecked. No measured shift was compared for Tc. No measured shift was compared for Yb.", "limits": "There is no silicon channel, gate metal or fixed charge, and the layer was put at the interface by hand. The potentials have no explicit long-range electrostatics. PET-MAD's energies favour large dipoles more than r²SCAN's do, so it probably exaggerates differences between layers. The slab's free faces can set its gap. The melt's height is fixed by an assumed volume for each oxide, which the added thickness mostly repeats.", "note": "This is one small glass. Its step scatters from glass to glass by 0.6 to 1.2 V, depending on the layer, so only the mean of many is a prediction. A state's shares are of its weight inside VASP's PAW spheres, and another division would give other shares.", "zero_of_the_shifts": "The blank only adds HfO₂ to HfO₂, which should shift nothing, yet its vacuum step lies 0.26 ± 0.05 V from that of the stack with no layer, for an unknown cause. So the zero of these shifts is unsure by about that much, and those from the blank were mostly more negative than the measured ones.", "r2SCAN": {"vacuum_step_hafnia_less_silica_eV": -2.415, "slab_gap_eV": 0.813, "highest_filled_state_shares": {"Si": 0.01, "O": 0.98, "Hf": 0.0, "Yb": 0.01, "Tc": 0.0}, "lowest_empty_state_shares": {"Si": 0.0, "O": 0.36, "Hf": 0.01, "Yb": 0.02, "Tc": 0.6}, "threshold_shift_V": 1.011, "largest_force_left_eV_per_angstrom": 0.393, "dopants": {"Tc": {"effective_coordination_number": 4.02, "oxygen_bond_angstrom": 1.723, "share_of_its_oxygens_on_Si": 0.12, "share_of_its_oxygens_on_Hf": 0.29}, "Yb": {"effective_coordination_number": 5.18, "oxygen_bond_angstrom": 2.196, "share_of_its_oxygens_on_Si": 0.4, "share_of_its_oxygens_on_Hf": 0.35}}, "Si_O_Si_bridges": 44, "oxygens_on_one_Si": 9, "O_O_bonds": 0}, "structure_from_the_learned_potentials": {"cell_angstrom": [10.5, 10.5, 30.0], "elements": "Si O Si O O Si Si O Si O O O O Si O Si O O O O Si O Si O O Si Si Si O O O O Si O O Si O O O Si O O O Si O Si O O O O O O O Si Si O O O O O O O Si Si Si O Si O O Si O O O Hf O O O Hf Hf O Hf O O O O O O O O O O Hf O O O Hf O O O Hf O O O O O Hf O O O Hf O Hf O Hf Hf O Hf O O O O O Hf Hf O Hf Hf O O O Hf O Hf Hf O O Hf O O O Hf O Hf Hf O O O Yb Tc O Tc Yb O O O Tc O O O O Yb O O O O Yb O O O O O Tc", "tags": "0000110001101111111110100001111010101101010011010100110011100000000011001221112122121221222111111121221122212212212212111222111122122112212221111111111111111111111111111111", "positions_angstrom": [[4.75, 7.036, 8.383], [2.42, 5.132, 5.637], [0.911, 1.338, 5.902], [9.968, 1.146, 5.133], [0.307, 2.367, 11.376], [7.234, 5.591, 9.079], [4.015, 5.354, 6.015], [6.361, 6.863, 8.593], [9.177, 10.267, 5.566], [10.126, 7.553, 9.442], [5.679, 0.71, 11.625], [8.077, 5.046, 7.736], [10.368, 4.881, 9.412], [4.286, 1.118, 10.75], [6.125, 4.698, 9.878], [9.833, 6.17, 10.306], [2.172, 4.023, 10.282], [5.129, 4.601, 12.515], [4.512, 0.794, 9.136], [1.975, 8.854, 9.292], [1.444, 4.771, 9.049], [4.184, 5.686, 7.624], [3.087, 8.472, 10.429], [8.884, 2.545, 7.848], [4.571, 6.675, 5.227], [6.017, 2.934, 5.99], [1.333, 4.062, 6.231], [7.075, 1.414, 11.134], [3.782, 6.379, 13.884], [9.843, 8.506, 16.104], [3.662, 9.895, 11.011], [9.097, 10.41, 7.206], [2.999, 3.628, 16.297], [2.568, 8.235, 5.246], [2.756, 1.532, 11.488], [8.727, 3.839, 6.875], [8.484, 0.874, 11.717], [7.063, 1.237, 9.489], [7.56, 3.459, 5.785], [4.793, 5.099, 14.04], [10.188, 4.301, 6.238], [7.042, 2.977, 11.605], [1.618, 2.688, 5.396], [0.97, 7.788, 8.599], [1.806, 6.347, 8.744], [10.041, 0.925, 11.205], [4.386, 8.223, 7.323], [0.386, 10.337, 12.029], [6.209, 0.022, 7.242], [9.906, 0.67, 9.599], [0.701, 8.116, 7.064], [10.209, 9.089, 5.046], [8.232, 6.029, 10.268], [1.83, 2.956, 11.504], [6.171, 10.5, 5.612], [0.667, 1.459, 7.502], [0.029, 6.179, 11.735], [3.565, 2.04, 16.556], [4.164, 7.432, 9.833], [5.818, 1.536, 5.151], [7.659, 10.104, 5.036], [1.819, 3.884, 7.752], [4.148, 8.184, 5.7], [5.887, 1.155, 8.352], [1.2, 8.951, 5.76], [4.926, 4.071, 5.598], [9.696, 1.158, 8.092], [5.078, 9.391, 5.111], [2.011, 3.878, 12.79], [5.711, 3.823, 11.187], [1.77, 10.483, 5.772], [5.759, 2.565, 7.561], [2.974, 8.778, 14.744], [4.303, 2.414, 24.54], [0.302, 9.418, 22.951], [4.915, 10.131, 16.327], [10.417, 1.025, 17.166], [0.103, 9.532, 20.867], [6.969, 7.664, 23.437], [6.42, 7.553, 21.161], [4.305, 5.913, 24.538], [3.16, 0.665, 24.961], [4.076, 8.694, 19.64], [5.602, 7.663, 24.909], [3.684, 6.169, 19.93], [0.305, 5.916, 22.951], [5.553, 9.417, 22.953], [6.745, 4.18, 21.311], [0.35, 4.164, 24.906], [8.079, 2.414, 23.148], [8.081, 5.915, 23.146], [0.261, 9.681, 17.509], [1.527, 4.142, 21.3], [8.966, 2.453, 15.496], [9.266, 9.498, 18.884], [2.595, 4.409, 19.505], [1.571, 6.31, 15.044], [9.431, 7.827, 21.002], [8.409, 4.165, 24.959], [5.417, 5.724, 20.79], [5.55, 2.416, 22.952], [3.161, 7.665, 24.96], [6.22, 2.882, 16.254], [1.513, 7.72, 21.239], [0.3, 2.413, 22.948], [9.554, 2.413, 24.536], [3.158, 4.165, 24.964], [7.602, 8.247, 14.411], [5.6, 4.163, 24.908], [9.557, 9.414, 24.539], [6.802, 0.685, 21.325], [9.554, 5.913, 24.536], [0.353, 0.666, 24.908], [8.072, 4.1, 19.59], [1.718, 4.165, 23.435], [2.831, 9.415, 23.149], [7.941, 0.691, 19.514], [5.553, 5.914, 22.952], [3.366, 0.748, 14.162], [2.091, 10.285, 16.592], [4.236, 3.874, 20.583], [8.411, 0.666, 24.963], [4.305, 9.415, 24.538], [6.968, 0.665, 23.438], [6.709, 2.39, 19.333], [10.44, 5.976, 20.843], [2.453, 7.705, 19.389], [9.389, 0.655, 20.941], [2.828, 2.415, 23.15], [2.832, 5.914, 23.149], [0.229, 2.39, 20.793], [5.601, 0.666, 24.91], [1.717, 0.664, 23.434], [10.272, 2.964, 17.364], [6.945, 0.812, 14.567], [8.08, 9.415, 23.155], [1.719, 7.664, 23.435], [9.5, 4.093, 21.069], [8.41, 7.662, 24.963], [0.352, 7.666, 24.907], [6.967, 4.164, 23.435], [8.998, 5.909, 19.432], [5.417, 2.304, 20.881], [5.338, 9.586, 20.792], [9.276, 2.382, 19.183], [4.334, 6.729, 16.428], [1.384, 3.562, 16.268], [7.882, 7.716, 19.471], [8.51, 7.456, 15.562], [1.292, 9.409, 19.197], [7.448, 1.719, 15.875], [1.794, 5.934, 12.797], [8.446, 4.114, 17.506], [2.075, 7.831, 17.191], [3.527, 4.339, 17.651], [3.514, 0.415, 15.846], [7.551, 7.077, 17.006], [3.847, 4.066, 14.992], [9.165, 6.058, 14.921], [4.282, 0.768, 20.646], [6.464, 5.015, 16.902], [6.71, 9.574, 19.344], [2.409, 7.909, 11.807], [6.132, 5.374, 14.884], [1.365, 0.716, 21.336], [2.275, 9.99, 12.635], [1.168, 3.003, 18.974], [6.436, 5.534, 19.068], [4.626, 2.778, 10.65], [7.681, 0.701, 17.26], [1.23, 5.942, 19.254], [2.907, 7.264, 15.648]]}, "structure_after_r2SCAN": {"cell_angstrom": [10.5, 10.5, 30.0], "elements": "Si O Si O O Si Si O Si O O O O Si O Si O O O O Si O Si O O Si Si Si O O O O Si O O Si O O O Si O O O Si O Si O O O O O O O Si Si O O O O O O O Si Si Si O Si O O Si O O O Hf O O O Hf Hf O Hf O O O O O O O O O O Hf O O O Hf O O O Hf O O O O O Hf O O O Hf O Hf O Hf Hf O Hf O O O O O Hf Hf O Hf Hf O O O Hf O Hf Hf O O Hf O O O Hf O Hf Hf O O O Yb Tc O Tc Yb O O O Tc O O O O Yb O O O O Yb O O O O O Tc", "tags": "0000110001101111111110100001111010101101010011010100110011100000000011001221112122121221222111111121221122212212212212111222111122122112212221111111111111111111111111111111", "positions_angstrom": [[4.75, 7.036, 8.383], [2.42, 5.132, 5.637], [0.911, 1.338, 5.902], [9.968, 1.146, 5.133], [0.248, 2.401, 11.34], [7.228, 5.581, 9.034], [4.015, 5.354, 6.015], [6.361, 6.863, 8.593], [9.177, 10.267, 5.566], [10.116, 7.545, 9.432], [5.636, 0.748, 11.598], [8.077, 5.046, 7.736], [10.335, 4.881, 9.339], [4.247, 1.149, 10.717], [6.128, 4.606, 9.712], [9.796, 6.152, 10.26], [2.103, 4.156, 10.365], [5.248, 4.891, 12.271], [4.485, 0.864, 9.112], [1.976, 8.885, 9.241], [1.418, 4.79, 9.023], [4.184, 5.686, 7.624], [3.094, 8.512, 10.367], [8.884, 2.545, 7.848], [4.571, 6.675, 5.227], [6.017, 2.934, 5.99], [1.333, 4.062, 6.231], [7.038, 1.44, 11.123], [3.828, 6.537, 13.656], [10.132, 8.903, 15.451], [3.675, 9.92, 10.953], [9.097, 10.41, 7.206], [3.48, 3.711, 15.972], [2.568, 8.235, 5.246], [2.663, 1.515, 11.352], [8.727, 3.839, 6.875], [8.439, 0.919, 11.713], [7.047, 1.252, 9.492], [7.56, 3.459, 5.785], [5.004, 5.379, 13.792], [10.188, 4.301, 6.238], [6.995, 3.006, 11.591], [1.618, 2.688, 5.396], [0.97, 7.788, 8.599], [1.812, 6.359, 8.772], [9.978, 0.955, 11.188], [4.386, 8.223, 7.323], [0.282, 10.368, 12.043], [6.209, 0.022, 7.242], [9.881, 0.664, 9.598], [0.701, 8.116, 7.064], [10.209, 9.089, 5.046], [8.199, 5.998, 10.26], [1.781, 2.943, 11.494], [6.171, 10.5, 5.612], [0.667, 1.459, 7.502], [0.033, 6.118, 11.672], [4.239, 2.177, 16.187], [4.158, 7.43, 9.832], [5.818, 1.536, 5.151], [7.659, 10.104, 5.036], [1.819, 3.884, 7.752], [4.148, 8.184, 5.7], [5.887, 1.155, 8.352], [1.2, 8.951, 5.76], [4.926, 4.071, 5.598], [9.696, 1.158, 8.092], [5.078, 9.391, 5.111], [2.027, 3.787, 12.816], [5.711, 3.869, 11.082], [1.77, 10.483, 5.772], [5.759, 2.565, 7.561], [2.973, 8.934, 14.418], [4.723, 2.599, 24.033], [0.722, 9.602, 22.445], [5.346, 10.177, 15.67], [10.904, 1.125, 16.717], [0.499, 9.704, 20.403], [7.389, 7.848, 22.93], [6.828, 7.733, 20.644], [4.725, 6.097, 24.032], [3.58, 0.849, 24.455], [4.439, 8.872, 19.188], [6.022, 7.847, 24.402], [4.096, 6.356, 19.477], [0.725, 6.101, 22.444], [5.973, 9.601, 22.446], [7.188, 4.374, 20.812], [0.77, 4.348, 24.399], [8.499, 2.598, 22.641], [8.501, 6.099, 22.639], [0.662, 9.774, 17.069], [1.932, 4.318, 20.844], [9.509, 2.559, 15.002], [9.655, 9.648, 18.381], [3.021, 4.589, 19.12], [1.583, 6.39, 14.693], [9.846, 8.003, 20.516], [8.829, 4.349, 24.452], [5.844, 5.908, 20.289], [5.97, 2.6, 22.446], [3.581, 7.85, 24.454], [6.791, 3.222, 15.618], [1.922, 7.885, 20.759], [0.72, 2.598, 22.442], [9.974, 2.598, 24.029], [3.578, 4.349, 24.457], [7.691, 8.683, 14.065], [6.02, 4.348, 24.402], [9.977, 9.598, 24.033], [7.215, 0.878, 20.827], [9.974, 6.098, 24.03], [0.773, 0.85, 24.402], [8.528, 4.256, 19.135], [2.138, 4.349, 22.929], [3.251, 9.6, 22.642], [8.346, 0.87, 19.026], [5.973, 6.098, 22.445], [3.508, 0.877, 13.859], [2.663, 10.484, 16.438], [4.672, 4.077, 20.181], [8.831, 0.851, 24.457], [4.725, 9.599, 24.031], [7.388, 0.849, 22.931], [7.154, 2.586, 18.851], [10.847, 6.155, 20.367], [2.824, 7.866, 18.927], [9.794, 0.811, 20.443], [3.248, 2.6, 22.644], [3.252, 6.098, 22.642], [0.648, 2.541, 20.318], [6.021, 0.85, 24.404], [2.137, 0.848, 22.927], [10.761, 3.049, 16.936], [7.374, 0.97, 14.166], [8.5, 9.599, 22.648], [2.14, 7.849, 22.928], [9.932, 4.26, 20.584], [8.831, 7.846, 24.456], [0.772, 7.85, 24.4], [7.387, 4.349, 22.928], [9.405, 6.083, 18.976], [5.85, 2.494, 20.385], [5.736, 9.776, 20.282], [9.709, 2.533, 18.72], [4.233, 6.926, 16.157], [1.888, 3.562, 15.89], [8.299, 7.901, 18.977], [8.742, 7.882, 15.063], [1.679, 9.574, 18.774], [7.942, 1.951, 15.38], [1.899, 5.849, 12.458], [8.989, 4.271, 17.033], [2.028, 8.022, 16.782], [3.958, 4.429, 17.318], [3.949, 0.583, 15.486], [7.99, 7.407, 16.602], [4.219, 4.212, 14.648], [9.236, 6.48, 14.316], [4.728, 0.97, 20.101], [7.122, 5.25, 16.447], [7.106, 9.768, 18.845], [2.355, 7.966, 11.714], [6.287, 5.848, 14.627], [1.772, 0.893, 20.849], [2.205, 10.037, 12.511], [1.608, 3.159, 18.553], [6.87, 5.686, 18.557], [4.543, 2.834, 10.736], [8.094, 0.992, 16.814], [1.648, 6.096, 18.805], [2.891, 7.395, 15.239]]}, "run_times": ["melt and quench of 2 cells with the learned potential PET-MAD, 64 runs (172 atoms): 3,918 to 6,129 s each on 4 vCPUs (AMD EPYC).", "r²SCAN relaxation in VASP, 125 runs (172 atoms): 1,512 to 23,569 s each on 16 vCPUs (AMD EPYC, Intel Xeon).", "HSE06 single point in VASP, 4 runs (172 atoms): 1,584 to 2,868 s each on 16 vCPUs (AMD EPYC).", "r²SCAN relaxation in VASP, with no result as it passed its time limit, 2 runs: 24,004 s each on 16 vCPUs (AMD EPYC)."]}